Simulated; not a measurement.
{"formula": "Au3SnP7", "space_group": "P2_1/m", "property": "Seebeck coefficient against doping and temperature", "of": {"carriers": "holes"}, "method": {"name": "Boltzmann equation at a constant relaxation time, on r²SCAN's bands with spin–orbit coupling", "program": "The DFT code and BoltzTraP2 26.3.1", "known_error": "In our tests on six undoped semimetals at 300 K, it had the wrong sign in four, and missed the measured coefficients by 9 to 177 μV/K. In later tests with the DFT code on ScAs and WSi₂, whose bands overlap by over 1 eV, it had the right signs, and missed their small coefficients by up to 7 μV/K. In our tests on 18 doped crystals with gaps under 1 eV in r²SCAN, it missed 76 measured coefficients by 24 μV/K in the median, and nine in ten by under 100. Our checks add no k-points between the lines that a note describes, so a value can occasionally be off by several times what they show, above all where many bands cross near an edge, as in a supercell."}, "notes": ["The undoped values hang on the gap, and the coefficient above all on the assumption that electrons and holes have the same relaxation time.", "Each mass is that of one parabolic band with as many holes and the same conductivity or Seebeck coefficient. Those are of the holes alone, and count the undoped crystal's own among them.", "The values without an axis are for grains of all orientations side by side. In so low a symmetry the axes are the conductivity's principal ones, which are found anew at each doping and temperature.", "While one sign of carrier conducts, the coefficient depends on how the relaxation time changes with energy, and not on its length. The second set of values has scattering in proportion to the density of states, which in doped crystals missed measurements by more, nearly always falling short, and sometimes had the wrong sign.", "The highest power factor is sought among the dopings of 10¹⁷ to 10²¹ per cm³ that give the coefficient the carriers' own sign, and leave the Fermi level within 0.5 eV of the gap.", "Doping only moves the Fermi level in the static crystal's bands, which is crude at 10²¹ per cm³. Phonon drag and polarons are left out, and whether the crystal can be so doped or so heated isn't calculated."], "caution": "Some of these results are doubtful; see the notes after them.", "structure": {"cell": {"a": 6.331, "b": 11.06, "c": 6.449, "beta": 108.72}, "sites": [["Au", "2e", 0.0715, 0.25, 0.3157], ["Au", "4f", 0.3146, 0.6, 0.6881], ["Sn", "2e", 0.69, 0.25, 0.9585], ["P", "2e", 0.2635, 0.25, 0.7146], ["P", "4f", 0.1653, 0.0788, 0.8337], ["P", "4f", 0.2004, 0.5882, 0.2908], ["P", "4f", 0.2812, 0.0917, 0.195]], "relaxed_in": "r²SCAN", "starting_structure": "a calculated one from the Materials Project"}, "values": {"net_doping_per_cm3": [1e+18, 1e+19, 1e+20, 1e+21], "seebeck_coefficient_microvolt_per_K": {"300 K": [88, 268, 121, 25], "600 K": [-20, 67, 178, 49], "900 K": [-18, 8, 154, 71]}, "seebeck_coefficient_with_scattering_by_density_of_states_microvolt_per_K": {"300 K": [-47, 191, 73, 10], "600 K": [-115, -64, 115, 21], "900 K": [-84, -73, 53, 33]}, "seebeck_coefficient_by_axis_microvolt_per_K": {"best conducting": {"300 K": [245, 285, 126, 18], "600 K": [133, 196, 186, 37], "900 K": [114, 135, 191, 54]}, "second": {"300 K": [-272, 276, 121, 34], "600 K": [-246, -236, 192, 65], "900 K": [-213, -213, 201, 92]}, "third": {"300 K": [340, 153, 62, 55], "600 K": [182, 230, 49, 104], "900 K": [115, 140, -112, 138]}}, "conductivity_over_relaxation_time_1e18_per_ohm_m_s": {"300 K": [0.19, 0.67, 6.0, 42], "600 K": [1.7, 1.7, 5.6, 40], "900 K": [4.3, 4.2, 6.2, 39]}, "conductivity_over_relaxation_time_by_axis_1e18_per_ohm_m_s": {"best conducting": {"300 K": [0.3, 1.3, 13, 85], "600 K": [2.3, 2.8, 12, 81], "900 K": [5.9, 6.2, 12, 75]}, "second": {"300 K": [0.19, 0.43, 3.8, 32], "600 K": [2.1, 1.6, 3.6, 32], "900 K": [5.2, 4.7, 3.9, 31]}, "third": {"300 K": [0.084, 0.23, 1.3, 8.4], "600 K": [0.61, 0.76, 1.1, 8.9], "900 K": [1.7, 1.8, 2.4, 9.7]}}, "undoped_seebeck_coefficient_microvolt_per_K": {"300 K": -55, "600 K": -29, "900 K": -21}, "undoped_seebeck_coefficient_with_scattering_by_density_of_states_microvolt_per_K": {"300 K": -159, "600 K": -120, "900 K": -85}, "undoped_seebeck_coefficient_by_axis_microvolt_per_K": {"best conducting": {"300 K": null, "600 K": 124, "900 K": 112}, "second": {"300 K": null, "600 K": -245, "900 K": -213}, "third": {"300 K": 287, "600 K": 174, "900 K": 112}}, "undoped_conductivity_over_relaxation_time_1e18_per_ohm_m_s": {"300 K": 0.19, "600 K": 1.7, "900 K": 4.3}, "undoped_conductivity_over_relaxation_time_by_axis_1e18_per_ohm_m_s": {"best conducting": {"300 K": 0.25, "600 K": 2.3, "900 K": 5.8}, "second": {"300 K": 0.25, "600 K": 2.2, "900 K": 5.2}, "third": {"300 K": 0.062, "600 K": 0.6, "900 K": 1.7}}, "undoped_carriers_of_each_sign_per_cm3": {"300 K": 1.2e+18, "600 K": 1.2e+19, "900 K": 3.4e+19}, "fermi_level_below_the_valence_band_top_eV": {"300 K": [-0.06, -0.01, 0.08, 0.34], "600 K": [-0.08, -0.06, 0.05, 0.34], "900 K": [-0.09, -0.08, 0.01, 0.32]}, "conductivity_mass_in_electron_masses": {"300 K": [0.43, 0.43, 0.47, 0.68], "600 K": [0.49, 0.49, 0.52, 0.7], "900 K": [0.55, 0.55, 0.57, 0.73]}, "seebeck_mass_in_electron_masses": {"300 K": [0.88, 0.9, 0.98, 0.83], "600 K": [0.94, 0.94, 0.95, 0.82], "900 K": [0.92, 0.92, 0.92, 0.82]}, "highest_power_factor_over_relaxation_time_1e10_W_per_m_K2_s": {"300 K": 8.7, "600 K": 20, "900 K": 28}, "doping_at_that_power_factor_per_cm3": {"300 K": 8e+19, "600 K": 2e+20, "900 K": 4e+20}, "seebeck_coefficient_at_that_power_factor_microvolt_per_K": {"300 K": 132, "600 K": 140, "900 K": 131}, "gap_of_these_bands_eV": 0.13}, "ground_state": {"method": "r²SCAN", "program": "dft", "energy_above_hull_meV_per_atom": 0, "magnetic_order": "none"}, "notes_on_the_results": {"notes": ["The undoped crystal's own electrons and holes change the coefficient by 10 μV/K or more up to 10¹⁹ per cm³ at 300 K, up to 10²⁰ at 600 K and up to 10²⁰ at 900 K, and the second set's often at heavier doping and lower temperature too. Those values, of which some even have their sign reversed, hang on the gap, and on giving electrons and holes the same relaxation time. r²SCAN usually makes a gap too narrow. HSE06 gives these bands a gap of 0.47 eV.", "The bands have a gap of 0.13 eV, against a gap of 0.12 eV without spin–orbit coupling. A narrow gap or an overlap can change much with the method, and these results with it.", "Within 0.3 eV of their top, the valence bands have maxima at a point near k = (0.52, 0, −0.37) (2 valleys) and at the zone-boundary point k = (0.5, 0, −0.5) (one valley, 0.21 eV lower). Here k is in the reciprocal axes of the conventional cell. Valleys with a barrier of under 15 meV between them count as one. Where two bands cross, the interpolation can make the crossing look like a valley.", "The sums count the calculated bands' states within 1.2 eV of the band edges, with BoltzTraP2's limit on the Fermi function's argument (fd._FD_XMAX) set to 60. For the second set, our script finds the mean squared velocity at each energy in bins of 0.005 meV, on up to eight randomly shifted k-meshes.", "BoltzTraP2 interpolated the bands from 1,113 k-points that symmetry leaves distinct, and misses further points near the edges by about 1 meV. The crystal's lattice planes lie up to 11.1 Å apart, so each k-point near a band edge was put on a line of 12 across the zone, at right angles to those planes. As a check, the sums were repeated with lines of half as many, and with a Fourier series that is smoother from one line to the next, and on a coarser mesh of the interpolated bands, each time with other random shifts. That changes the given tables of Seebeck coefficients and conductivities by 5% or less, with a coefficient's size taken as at least 86 μV/K and at most 500. Any that it changes by over 5%, or doesn't give, is null, as is an axis's coefficient wherever its conductivity is. So is any mass or power factor that rests on one, or itself changes by over 10%, or whose best doping isn't settled.", "The remaining notes are on the crystal's structure and ground state.", "In r²SCAN, a gap as narrow as this crystal's is often half the real one, or less."]}, "run_times": {"this_property": ["r²SCAN+SOC single point with band energies, 4 runs (22 atoms, 48 k-points): from 48 s (bands at 38 k-points) to 2.1 min (bands at 178 k-points) on 16 vCPUs (AMD EPYC), summing to 6.2 min.", "r²SCAN+SOC single point with band energies, 4 runs (22 atoms, 48 k-points): from 2.4 min (bands at 169 k-points) to 14 min (bands at 168 k-points) on 16 vCPUs (Intel Xeon), summing to 25 min.", "BoltzTraP2, band interpolation and Boltzmann transport, 4 runs (22 atoms, 11 bands): from 11 s (977 irreducible k-points) to 26 s (1,113 irreducible k-points) on 4 vCPUs (AMD EPYC), summing to 61 s.", "BoltzTraP2, band interpolation and search for valleys (22 atoms, 11 bands, 445 irreducible k-points): 3 s on 4 vCPUs (AMD EPYC).", "Together these used 8.5 vCPU-hours."]}}